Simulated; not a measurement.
{"formula": "Li4GeS4", "space_group": "Pnma", "property": "an insulator's quasiparticle gap, as photoemission measures it", "method": {"name": "G₀W₀, starting from the crystal as relaxed in r²SCAN", "program": "dft", "settings": {"start": "PBE"}, "as_run": ["G₀W₀ from PBE, by the DFT code, on the structure that r²SCAN relaxed in the DFT code, with the screening's full dependence on frequency and without spin–orbit coupling or phonons."], "by_quantity": ["band gap, least direct gap: G₀W₀ from PBE"], "in_general": "One step of many-body perturbation theory corrects a starting functional's band edges for screened exchange and correlation. Excitons, phonons and spin–orbit coupling, which usually lower absorption edges, are left out. Started from r²SCAN it averaged 0.1 eV above 24 simple solids' measured gaps, and started from HSE06 0.3, scattering by 0.2. From r²SCAN, shallow filled d levels left gaps too narrow, by 1.4 eV in CuCl and 0.5 in ZnO, probably partly because our basis is incomplete. The DFT code calculates the quasiparticle levels. Our own scripts extrapolate them in plane waves and k-points, interpolate the corrections onto the crystal's denser bands, and for heavy atoms may estimate spin–orbit coupling from its effect in r²SCAN.", "caveats": ["One step of GW depends on its start. From PBE it usually leaves gaps too narrow, most with shallow filled d levels, or where it more than doubles PBE's gap."]}, "notes": ["G₀W₀ from PBE, by the DFT code, on the structure that r²SCAN relaxed in the DFT code, with the screening's full dependence on frequency and without spin–orbit coupling or phonons."], "caution": "Some of these results are doubtful; see the notes after them.", "values": {"band_gap_by_G₀W₀_from_PBE_in_eV": 4.28, "least_direct_gap_by_G₀W₀_from_PBE_in_eV": 4.36, "excess_of_the_least_direct_gap_over_the_band_gap_by_G₀W₀_from_PBE_in_eV": 0.07}, "structure": {"cell": {"a": 14.056, "b": 7.744, "c": 6.172}, "sites": [["Li", "4a", 0, 0, 0], ["Li", "4c", 0.0874, 0.25, 0.3724], ["Li", "8d", 0.1778, 0.5012, 0.8135], ["Ge", "4c", 0.4112, 0.25, 0.851], ["S", "4c", 0.0621, 0.25, 0.7684], ["S", "4c", 0.414, 0.25, 0.2091], ["S", "8d", 0.1563, 0.5141, 0.2186]], "relaxed_in": "r²SCAN", "starting_structure": "a measured one from the Crystallography Open Database"}, "notes_on_the_results": {"notes": ["Band gap by G₀W₀: 4.28 eV, indirect, from Γ to a point near k = (0, 0, 0.33). The least direct gap is 4.36 eV, at Γ. Here k is in the reciprocal axes of the conventional cell.", "In PBE, G₀W₀'s two edge states lie 2.59 eV apart. With bare exact exchange in place of PBE's exchange and correlation they would lie 9.7 eV apart, so screening takes back 5.4 eV. The quasiparticles' weights Z are 0.77 at the top and 0.80 at the bottom.", "Convergence: 8 k-points, with the screening and the empty bands cut off at 100 eV, give an unconverged 4.22 eV. Extrapolating the mesh, from 4 and 8 points, changes that by 0.00 eV. Extrapolating the basis, by runs with harder PAW files and cutoffs of up to 260 eV on a coarser mesh, and by a remainder that is fitted to higher cutoffs in small cells, changes it by +0.06 eV. An edge lies between the mesh's points, where the correction is interpolated. The numerical error is about ±0.06 eV, mostly from the basis.", "Spin–orbit coupling changes r²SCAN's gap by under 0.02 eV."], "on_the_method": {"caveats": ["An edge lies between the mesh's points, where the correction is interpolated. The numerical error is about ±0.06 eV, mostly from the basis."], "uncertainty_of_the_calculation": {"band gap": "0.06 eV"}}}, "run_times": {"this_calculation": ["G₀W₀@PBE quasiparticle energies with their ground state, 4 runs (36 atoms): from 2.7 min (2 k-points, 1,741 bands, 105 eV screening cutoff) to 29 min (2 k-points, 3,333 bands, 165 eV screening cutoff) on 16 vCPUs (AMD EPYC), summing to 45 min.", "G₀W₀@PBE quasiparticle energies with their ground state (36 atoms, 2 k-points, 1,625 bands, 100 eV screening cutoff): 8.9 min on 4 vCPUs (AMD EPYC).", "G₀W₀@PBE quasiparticle energies with their ground state (36 atoms, 2 k-points, 6,495 bands, 260 eV screening cutoff): 33 min on 60 vCPUs (AMD EPYC).", "r²SCAN single point with band energies, 2 runs (36 atoms, 18 k-points): 12 s (bands at 2 k-points) and 12 s (bands at 1 k-point) on 4 vCPUs (AMD EPYC).", "r²SCAN+SOC single point with band energies (36 atoms, 18 k-points, with a search for the band edges over many further k-points): 31 s on 16 vCPUs (AMD EPYC).", "Together these used 46 vCPU-hours."]}}